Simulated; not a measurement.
{"formula": "Sb2S3", "space_group": "Pnma", "property": "a calculation that gave no result", "of": {"calculation": "a search for hops in a learned potential", "settings": {"ion": "S", "by": "interstitial"}}, "method": {"name": "a search for hops in a learned potential, for the crystal as relaxed in r²SCAN+rVV10", "program": "UPET 0.3.1, and our DFT code"}, "notes": ["The remaining notes are on the crystal's structure and ground state.", "The gap in r²SCAN+rVV10 is typically 20 to 30% too narrow, by our tests."], "caution": "The crystal's structure or ground state is in some doubt; see the notes after the results.", "structure": {"cell": {"a": 11.479, "b": 3.842, "c": 11.215}, "sites": [["Sb", "4c", 0.0289, 0.25, 0.1732], ["Sb", "4c", 0.3526, 0.25, 0.965], ["S", "4c", 0.0496, 0.25, 0.6223], ["S", "4c", 0.2045, 0.25, 0.3091], ["S", "4c", 0.376, 0.25, 0.5608]], "relaxed_in": "r²SCAN+rVV10", "starting_structure": "a calculated one from the Materials Project"}, "ground_state": {"method": "r²SCAN+rVV10", "program": "our DFT code", "energy_above_hull_meV_per_atom": 0, "magnetic_order": "none"}, "notes_on_the_results": {"notes": ["No barrier is given for interstitial S, since the search in the learned potential failed to reach the saddle of a hop that may decide the barrier, and a second search, in PET-OMat, gave no sound path either. So DFT had no sound path to calculate. The search ran in the learned potential PET-MAD, in a supercell of 60 atoms that repeats every 11.2 Å, with the crystal's lattice held. The interstitial and its saddles were then relaxed again in a cell of 240 atoms (19.8 Å), whose energies are given. The potential has no notion of charge. The interstitial can rest in several forms. Form A is a pair of S atoms 2.02 Å apart that share one S3 site. Form B, which is 0.13 eV higher, is at (0.22, 0.08, 0.82), with 1 Sb at 2.54 Å and 1 S at 2.02 Å. Form C, which is 0.21 eV higher, is at (0.11, 0.25, 0.73), with 2 Sb at 2.74 Å and 1 S at 2.01 Å. Form D, which is 0.37 eV higher, is at (0.32, 0.01, 0.25), with 1 Sb at 2.61 Å and 1 S at 2.06 Å. Energies are counted from the interstitial's lowest form. The interstitial's lowest hops are one from form B to form B, in which 2 atoms move together, by 1.52 and 1.52 Å, with its saddle at 0.40 eV; one from form B to form B, in which 2 atoms move together, by 2.73 and 1.52 Å, at 0.40 eV; one from form D to form D, of 1.81 Å along b, at 0.42 eV; one from form C to form C, of 3.84 Å along b, at 0.51 eV; one from form B to form D, in which 2 atoms move together, by 1.72 and 1.52 Å, at 0.53 eV. Of 40 candidate hops, 10 were followed to a saddle. As the potential relaxes them, without DFT, the hops that it followed to a saddle cross the crystal along b at 0.40 eV, which is at best an upper limit. That figure doesn't count as a value. Halfway along, and roughly relaxed by the potential in the smaller cell, one hop whose saddle wasn't reached lies at 0.32 eV. The search broke down there, so that is no result. Its band had its highest image at 1.27 eV when given up, which is no result either. The search was then repeated with PET-OMat as the potential. As the potential relaxes them, without DFT, the hops that it followed to a saddle cross the crystal along b at 0.49 eV, which is at best an upper limit. That figure doesn't count as a value. Halfway along, and roughly relaxed by the potential in the smaller cell, 2 hops whose saddles weren't reached lie at 0.21 eV and 0.37 eV. The search broke down there, so that is no result. Their bands had their highest images at 4.74 eV and 2.90 eV when given up, which is no result either. Every barrier, place, length and energy here, but the perfect crystal's, comes from structures that the learned potential relaxed and DFT didn't. Fixed settings of the search for hops, unless a run says otherwise: BFGS relaxes the defect's forms to 0.015 eV/Å or for 150 steps, whichever comes first. A band starts with 5 to 9 images between its ends, and has springs of 1 eV/Å² and the improved tangent. FIRE moves it to 0.3 eV/Å or for 25 steps, and then, with its top image climbing and looser limits for the others, to 0.04 eV/Å or for 80 steps. A band that passes a resting place is split there. A top image that hasn't settled is then moved on its own, by BFGS. A hop is given up if its ends relax to other places, if over 0.12 eV/Å is left on its top image, or if an atom jumps over 2.2 Å between images. In a larger cell BFGS relaxes each form and saddle to 0.01 eV/Å or for 110 steps, with a saddle kept from moving along its band. Any band still running 120 minutes into the search is stopped, and so is any relaxation at 180 minutes. Within one search, any second potential only recalculates the energies, with no atom moved, and its figures aren't given here.", "The remaining notes are on the crystal's structure and ground state.", "The crystal's relaxation began in space group Pmn2_1 with 20 atoms in the primitive cell, and ended within 0.03 Å of the higher symmetry of space group Pnma.", "Only estimates put some other structures of this formula higher, so one may still be lower. They rest partly on a stored DFT result in ABINIT's r²SCAN, shifted by a fit to the scale of our DFT code's r²SCAN+rVV10, and partly on a structure that a learned potential relaxed, and DFT didn't."]}, "run_times": {"this_calculation": ["The learned potential PET-MAD, relaxations and nudged elastic bands for an interstitial's hops (61 atoms, at least 10 paths, minima and saddles relaxed again with 241 atoms): 50 min on 16 vCPUs (AMD EPYC).", "The learned potential PET-OMat, relaxations and nudged elastic bands for an interstitial's hops (61 atoms, at least 12 paths, minima and saddles relaxed again with 241 atoms): 27 min on 16 vCPUs (Intel Xeon).", "Together these used 21 vCPU-hours."]}}